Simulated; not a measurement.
{"formula": "Ca5LaS6", "space_group": "C2/m", "property": "optical response and colour of a metal", "method": {"name": "r²SCAN", "program": "dft", "known_error": "In our tests on 21 metals, its reflectance near 633 nm missed the measured one by 4 percentage points in the median, but by 19 to 28 in copper, TiN and AuAl₂, and in an earlier test by 38 in VN."}, "notes": ["The spectrum is that of independent particles, without local fields or spin–orbit coupling. The free electrons' damping isn't calculated, but taken as 0.1 eV. The transitions between bands are smeared by 0.1 eV, and their lifetimes, which would smooth peaks and dips, are left out.", "A reflectance is a flat surface's at normal incidence, and the colour is that of its mirror reflection in daylight. They and ε are means over polarisations. The film is free-standing and has that mean ε, and the sunlight is AM1.5G. The sphere is far smaller than the wavelength, and a value for a range is a mean over photon energy.", "r²SCAN misplaces the f levels of La, so the transitions from or to them are unreliable.", "The lowest plasmon is taken as the first energy at which ε₁ rises through zero with an ε₂ under 2, or under 5 if that zero is sharp. The strongest peak of energy loss can lie far higher."], "structure": {"cell": {"a": 7.017, "b": 12.149, "c": 7.013, "beta": 109.46}, "sites": [["Ca", "2a", 0, 0, 0], ["Ca", "4g", 0, 0.3331, 0], ["Ca", "4h", 0, 0.1667, 0.5], ["La", "2d", 0, 0.5, 0.5], ["S", "4i", 0.2468, 0, 0.753], ["S", "8j", 0.247, 0.1688, 0.2477]], "relaxed_in": "r²SCAN", "starting_structure": "a calculated one from the Alexandria database"}, "values": {"unscreened_plasma_energy_of_free_electrons_eV": 2.87, "polarisation_of_plasmon_and_onset": "none, as they are those of the mean ε", "lowest_plasmon_eV": 1.27, "interband_onset_eV": 3.84, "width_of_clear_window_above_plasmon_eV": 2.58, "reflectance_percent": {"450 nm": 13, "550 nm": 10, "633 nm": 7, "650 nm": 7}, "permittivity_at_633_nm": {"ε1": 3.0, "ε2": 0.31}, "interband_ε2": {"0.5 eV": 0.1, "0.75 eV": 0.03, "1 eV": 0.02, "1.25 eV": 0.06, "1.5 eV": 0.4, "2 eV": 0.2, "3 eV": 0.11, "5 eV": 4.2}, "colour_CIELAB": {"L*": 37, "a*": -3, "b*": -9, "C*": 10}, "sunlight_absorbed_by_an_opaque_piece_percent": 73, "daylight_through_a_10_nm_film_percent": 95, "width_of_hyperbolic_range_eV": 0.0, "absorption_of_a_small_sphere_in_water_um2_per_um3": {"400 to 700 nm": 1.1, "700 to 1350 nm": 19}, "mean_interband_ε2_from_800_to_2500_nm": 0.1}, "ground_state": {"method": "r²SCAN", "program": "dft", "energy_above_hull_meV_per_atom": 40, "magnetic_order": "none"}, "notes_on_the_results": {"notes": ["With the transitions between bands, the lowest plasmon lies at 1.27 eV, where the mean ε₁ rises through zero and ε₂, with the free electrons' part, is 0.47.", "Up to 8 eV, the mean ε₂ of the transitions between bands has local peaks of 0.41 at 1.6 eV and 7.1 at 6.5 eV. It first reaches 1 at 3.84 eV. It stays under 1 from the plasmon up to 3.84 eV, which is a clear window of 2.58 eV.", "Between 0.5 and 5 eV, a small sphere of it in water absorbs with its most prominent peak at 1.00 eV, where its cross-section for each volume is 123 μm² per μm³ and ε is −3.4 + 0.82i. The sphere's plasmon needs ε₁ near −3.5 and a small ε₂.", "The remaining notes are on the crystal's structure and ground state.", "The ground state's Fermi level lies about 0.7 eV above a gap of about 2.6 eV, with 1 electron between them for every 12 atoms."]}, "run_times": {"this_property": ["r²SCAN single point with independent-particle optics (12 atoms, 6×6×6 k-mesh, 167 bands, k·p interpolation between the k-points): 57 s on 16 vCPUs (AMD EPYC)."]}}